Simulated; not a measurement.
{"formula": "Na2MnSiO4", "space_group": "Pc", "property": "lattice thermal conductivity", "of": {"temperature_K": 600}, "method": {"name": "the phonons' Boltzmann equation with three-phonon, four-phonon and isotope scattering but none by spins, and wave-like tunnelling between branches, on forces from r²SCAN+U", "program": "The DFT code, phono3py 4.13 and FourPhonon 1.3, with our own scripts for the force constants", "known_error": "In our test of r²SCAN near 300 K on 7 crystals with such strongly damped phonons, it was typically a factor of 1.4 from the measured value, and mostly too low. None of those was a metal or a magnet, or held hydrogen."}, "notes": ["The crystal is taken as perfectly ordered, and any mixing of its elements on one kind of site, as in a solid solution, would usually lower the conductivity, and greatly if their masses differ widely.", "The conductivity is a mean over directions, for the perfect lattice as it is at 0 K, whether or not that survives to this temperature.", "The force constants were fitted to the forces in 70 randomly displaced supercells, with Born charges found by perturbation theory with PBEsol+U, on the crystal as relaxed in that, with a U of 3.9 eV on Mn.", "The forces are those of the antiferromagnetic state that was calculated, at 0 K. Heat that the spins carry is left out, and so is their scattering of phonons. That scattering would lower the lattice's part, above all where the spins are disordered. In our test at 300 K, MnF₂, MnO and MnTe, and NiO and Fe₂O₃ with a U, came out at 0.7 to 1.4 times their measured conductivities, but Cr₂O₃ at 3.4 times.", "The strongest bonds set the cubic forces' share, which says little of a loosely held atom.", "The carriers' medians are weighted by the heat that each mode carries, and that of the free path needn't be the product of the other two. These medians follow whichever modes still carry the heat, so more scattering can raise them.", "Branches are counted from the lowest at each wavevector.", "The phonons' mesh has 405 wavevectors, and a listed mode's share of the heat is that of all its equivalent wavevectors together. The modes nearest Γ also stand for the longer waves that the mesh misses, so their shares, and those of the lowest frequencies, depend on the mesh. The four-phonon rates are sampled at random, so the lifetime and share of a mode that is scattered mostly that way can be far off.", "Tunnelling between branches is in the conductivity, and is left out of the shares of the heat and of the medians.", "An element's sites are numbered in the order in which the structure lists them.", "The heat capacity and the diffusivity too are the vibrations' alone.", "Wavevectors q are in the reciprocal axes of the conventional cell.", "The remaining notes are on the crystal's structure and ground state.", "In our tests on oxides of divalent Mn or Ni, the gap in r²SCAN with a U was mostly too narrow, by up to 1.8 eV.", "r²SCAN+U can choose the wrong magnetic order, or give one to a crystal that really has none."], "caution": "Some of these results are doubtful; see the notes after them.", "values": {"conductivity_W_per_m_K": 2.4, "conductivity_by_axis_W_per_m_K": {"a": 2.6, "b": 2.0, "c": 2.7}, "isotopically_pure_conductivity_W_per_m_K": 2.4, "conductivity_in_100_nm_grains_W_per_m_K": 2.0, "conductivity_by_axis_within_one_100_nm_grain_W_per_m_K": {"a": 2.2, "b": 1.7, "c": 2.2}, "frequency_below_which_heat_is_carried_in_100_nm_grains_cm-1": {"50%": 63, "90%": 154}, "percent_of_heat_by_the_lowest_three_branches_in_100_nm_grains": 73, "lattice_thermal_diffusivity_mm2_per_s": 0.85, "isochoric_heat_capacity_MJ_per_m3_K": 2.89, "heat_carriers": {"median_free_path_nm": 20, "median_speed_km_per_s": 3.2, "median_lifetime_ps": 5.1, "percent_of_heat_capacity_that_carries_half_the_heat": 0.43}, "frequency_below_which_heat_is_carried_cm-1": {"50%": 54, "90%": 139}, "percent_of_heat_by_frequency_cm-1": {"0 to 40": 31, "40 to 60": 24, "60 to 80": 19, "80 to 100": 7, "100 to 120": 5, "120 to 140": 4, "140 to 160": 3, "160 to 180": 2, "180 to 200": 1, "over 200": 4}, "percent_of_heat_by_branch": {"1": 26, "2": 32, "3": 20, "4": 3, "5": 2, "6": 2, "7 to 48": 14}, "modes_that_carry_the_most_heat": [{"branch": 2, "at": "q = (0, 1/9, 0)", "equivalent_wavevectors": 2, "frequency_cm-1": 23, "speed_km_per_s": 3.4, "lifetime_ps": 35, "percent_of_heat": 3.1}, {"branch": 3, "at": "q = (1/9, 0, −1/5)", "equivalent_wavevectors": 2, "frequency_cm-1": 52, "speed_km_per_s": 6.2, "lifetime_ps": 7.5, "percent_of_heat": 2.9}, {"branch": 3, "at": "q = (1/9, 1/9, −1/5)", "equivalent_wavevectors": 4, "frequency_cm-1": 63, "speed_km_per_s": 5.8, "lifetime_ps": 5.1, "percent_of_heat": 2.8}, {"branch": 2, "at": "q = (0, 1/9, 1/5)", "equivalent_wavevectors": 4, "frequency_cm-1": 41, "speed_km_per_s": 3.5, "lifetime_ps": 13, "percent_of_heat": 2.7}, {"branch": 2, "at": "q = (1/9, 1/9, −1/5)", "equivalent_wavevectors": 4, "frequency_cm-1": 36, "speed_km_per_s": 3.7, "lifetime_ps": 12, "percent_of_heat": 2.7}, {"branch": 2, "at": "q = (0, 0, 1/5)", "equivalent_wavevectors": 2, "frequency_cm-1": 37, "speed_km_per_s": 3.8, "lifetime_ps": 18, "percent_of_heat": 2.7}, {"branch": 1, "at": "q = (1/9, 1/9, −1/5)", "equivalent_wavevectors": 4, "frequency_cm-1": 31, "speed_km_per_s": 3.4, "lifetime_ps": 14, "percent_of_heat": 2.6}, {"branch": 3, "at": "q = (0, 1/9, 0)", "equivalent_wavevectors": 2, "frequency_cm-1": 39, "speed_km_per_s": 5.8, "lifetime_ps": 9.4, "percent_of_heat": 2.5}], "heat_capacity_weighted_anharmonic_linewidth_percent_of_frequency": 6.2, "cubic_forces_at_classical_thermal_displacements_percent_of_harmonic": 24, "four_phonon_percent_of_heat_carrying_phonons_scattering": 20, "tunnelling_percent_of_conductivity": 24}, "structure": {"cell": {"a": 5.327, "b": 5.636, "c": 8.753, "beta": 127.24}, "sites": [["Na", "2a", 0, 0.1642, 0], ["Na", "2a", 0.2517, 0.3187, 0.7554], ["Mn", "2a", 0.7369, 0.3181, 0.2472], ["Si", "2a", 0.4858, 0.1843, 0.5016], ["O", "2a", 0.1601, 0.2036, 0.4811], ["O", "2a", 0.4206, 0.2959, 0.3075], ["O", "2a", 0.5884, 0.0953, 0.0224], ["O", "2a", 0.7641, 0.3312, 0.6946]], "relaxed_in": "r²SCAN+U (U = 1.7 eV on Mn)", "starting_structure": "a calculated one from the Open Quantum Materials Database"}, "ground_state": {"method": "r²SCAN+U", "program": "dft", "energy_above_hull_meV_per_atom": 0, "magnetic_order": "antiferromagnetic"}, "notes_on_the_results": {"notes": ["The conductivity would be 21% higher without four-phonon scattering, and unchanged in the relaxation-time approximation.", "Our own correction for the longest sound waves, which phono3py's mesh samples poorly, gives 14% of the conductivity.", "The grains' walls are taken to scatter every phonon. The conductivity in grains includes 0.60 W/(m K) of tunnelling, which was calculated again with the walls' scattering added to the modes' widths. The values by axis within one grain include tunnelling.", "Tunnelling isn't calculated again for the mean values without four-phonon scattering and with one isotope of each element, but is held at 0.59 W/(m K).", "By the fitted force constants, the lowest optical mode at Γ is 96 cm⁻¹, with 44% of its kinetic energy on Mn, 32% on O (11% on O2) and 22% on Na (19% on Na2); and the lowest mode of the waves that double the cell, at q = (1/2, 0, 0), is 55 cm⁻¹, with 42% of its kinetic energy on O (17% on O3), 35% on Na (21% on Na1 and 14% on Na2) and 22% on Mn. A mode can be low because its atoms are heavy, so these shares needn't show which atom is held most loosely.", "At 600 K its phonons are strongly damped. Heat then also shifts their frequencies, which is left out, and can change the value by a third or more.", "A separate calculation of its harmonic spectrum, by frozen waves, found no imaginary mode at its own wavevectors."]}, "run_times": {"this_property": ["Drawing of randomly displaced supercells: 4 s on 4 vCPUs (AMD EPYC).", "r²SCAN+U single point, 74 runs (spin-polarised): from 17 s (96 atoms, 4 k-points) to 63 s (160 atoms, 4 k-points) on 16 vCPUs (AMD EPYC), summing to 44 min.", "PBEsol+U single point (32 atoms, 3×3×3 k-mesh, spin-polarised): 37 s on 4 vCPUs (AMD EPYC).", "PBEsol+U single point (32 atoms, 120 k-points, spin-polarised): 29 s on 16 vCPUs (AMD EPYC).", "PBEsol+U relaxation (32 atoms, 3×3×3 k-mesh, spin-polarised, 5 steps): 18 s on 16 vCPUs (AMD EPYC).", "PBEsol+U single point with band energies, 2 runs (32 atoms, 120 k-points, spin-polarised): 35 s (bands at 10 k-points) and 43 s (bands at 44 k-points) on 16 vCPUs (AMD EPYC).", "PBEsol+U DFPT permittivity and Born charges with their ground state (32 atoms, 36 k-points, further k-points of its own for the field's response, spin-polarised): 59 s on 16 vCPUs (AMD EPYC).", "phono3py and FourPhonon, phonon Boltzmann transport with three-phonon scattering and randomly sampled four-phonon processes, after a fit of force constants to given forces (16 atoms, 405 three-phonon q-points): 8.1 min on 16 vCPUs (AMD EPYC).", "Together these used 15 vCPU-hours."]}}